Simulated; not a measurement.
{"formula": "RbSn2BrCl4", "space_group": "I4/mcm", "property": "effective masses", "method": {"name": "r²SCAN+rVV10 without spin–orbit coupling or phonons, as the bare bands' conductivity masses, averaged over each edge's carriers at 300 K", "program": "The DFT code and BoltzTraP2 26.3.1", "known_error": "In our tests against HSE06 with spin–orbit coupling, r²SCAN's mean masses were 8% off for the electrons of 12 semiconductors and 13% off for the holes of nine, which were mostly too light."}, "notes": ["A carrier's mass is the harmonic mean over directions.", "The distance to the next band is the least at one k-point, among the states within 0.1 eV of the edge.", "Spin–orbit coupling on its heavy atoms can change the masses markedly.", "Values are capped at 50 mₑ. A heavier mass is only rough, and the interpolation's noise can make it far too light.", "Coordinates of k are in the reciprocal axes of the conventional cell.", "The remaining notes are on the crystal's structure and ground state.", "The gap of a halide in r²SCAN+rVV10 is typically 25 to 35% too narrow, by our tests."], "values": {"electron_mass_mₑ": 0.4, "electron_masses_by_direction_mₑ": {"in the ab plane": 0.27, "along c": "over 50"}, "electron_density_of_states_mass_mₑ": 1.3, "effective_density_of_conduction_states_at_300_K_per_cm3": 3.6e+19, "conduction_bottom_at": "zone-boundary point k = (0, 0, 1)", "distance_to_the_next_conduction_band_eV": 0.55, "hole_mass_mₑ": 1.5, "hole_masses_by_direction_mₑ": {"in the ab plane": 1.2, "along c": 2.8}, "hole_density_of_states_mass_mₑ": 4.4, "effective_density_of_valence_states_at_300_K_per_cm3": 2.3e+20, "valence_top_at": "zone-boundary point k = (0.5, 0.5, 0)", "distance_to_the_next_valence_band_eV": 0.0}, "structure": {"cell": {"a": 8.198, "c": 14.1}, "sites": [["Rb", "4a", 0, 0, 0.25], ["Sn", "8h", 0.1769, 0.6769, 0], ["Br", "4c", 0, 0, 0], ["Cl", "16l", 0.1701, 0.6701, 0.3671]], "relaxed_in": "r²SCAN+rVV10", "starting_structure": "a calculated one, made by putting other elements into a structure from the Materials Project or the Crystallography Open Database and relaxing it with the learned potential PET-OMat"}, "ground_state": {"method": "r²SCAN+rVV10", "program": "dft", "energy_above_hull_meV_per_atom": 14, "magnetic_order": "none"}, "notes_on_the_results": {"notes": ["Electrons, whose edge lies at the zone-boundary point k = (0, 0, 1): 0.27 mₑ in the ab plane and 1200 along c, with a harmonic mean of 0.40. Their density-of-states mass, with all bands and valleys, is 1.27 mₑ. At the edge's own wavevector, the next band lies 0.59 eV higher. Among the states within 0.1 eV of the edge, that vertical distance falls to about 0.55 eV."]}, "run_times": {"this_property": ["r²SCAN+rVV10 single point with band energies, 6 runs (16 atoms, 3×3×3 k-mesh): from 10 s (bands at 18 k-points) to 29 s (bands at 320 k-points) on 16 vCPUs (Intel Xeon), summing to 2.1 min.", "r²SCAN+rVV10 single point with band energies (16 atoms, 3×3×3 k-mesh, bands at 1 k-point): 10 s on 4 vCPUs (Intel Xeon).", "BoltzTraP2, band interpolation and Boltzmann transport (16 atoms, 6 bands, 603 irreducible k-points): 9 s on 4 vCPUs (AMD EPYC).", "Together these used 36 vCPU-minutes."]}}